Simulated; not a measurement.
{"material": "amorphous SiO₂/largely crystalline HfO₂ with an oxide layer of 75% Ga and 25% La", "family": "dipole layers between amorphous silica and largely crystalline hafnia", "design": {"dopant": "Ga", "codopant": "La", "share": 25}, "added_cations_1e14_per_cm2": {"Ga": 5.44, "La": 1.81}, "method": "Learned potentials made this structure. NEP89 quenched the two films, and PET-MAD relaxed them, and then, with every mass set to 25 u, melted the middle of the stack at 5000 K, held it at 3200 K for 4.5 ps, cooled it to 1400 K in 9 ps and then to 100 K, and relaxed it. r²SCAN at 500 eV (PAW, Γ point, dipole correction) then relaxed it for up to 12 steps, towards 0.12 eV/Å. Atoms tagged 0 stayed where the potentials put them, and those tagged 2 moved as one body. The undoped stacks' and crystalline oxides' values were calculated beforehand in the DFT code, with the same PAW files. A threshold shift is the vacuum step of a blank, which is the same stack with a layer of HfO₂, less this stack's.", "check_against_measurements": "This method missed its check: for six elements, differences between mean shifts were 0.32 V off, where 0.25 was allowed and predicting no change gives 0.44. That supports a large change's direction, and not its size. The other quantities are unchecked. No measured shift was compared for Ga.", "limits": "There is no silicon channel, gate metal or fixed charge, and the layer was put at the interface by hand. The potentials have no explicit long-range electrostatics. PET-MAD's energies favour large dipoles more than r²SCAN's do, so it probably exaggerates differences between layers. The slab's free faces can set its gap. The melt's height is fixed by an assumed volume for each oxide, which the added thickness mostly repeats.", "note": "This is one small glass. Its step scatters from glass to glass by 0.6 to 1.2 V, depending on the layer, so only the mean of many is a prediction. A state's shares are as the DFT code divides it among the atoms, and another division would give other shares.", "zero_of_the_shifts": "The blank only adds HfO₂ to HfO₂, which should shift nothing, yet its vacuum step lies 0.26 ± 0.05 V from that of the stack with no layer, for an unknown cause. So the zero of these shifts is unsure by about that much, and those from the blank were mostly more negative than the measured ones. This layer's mean shift is negative from the blank and positive from the stack with no layer, so the calculation doesn't show which way it moves a threshold.", "threshold_shift_of_all_cells_V": {"mean": -0.151, "standard_error": 0.07, "cells": 128, "mean_from_the_stack_with_no_layer": 0.114}, "r2SCAN": {"vacuum_step_hafnia_less_silica_eV": -2.456, "slab_gap_eV": 3.575, "highest_filled_state_shares": {"O": 0.95, "Si": 0.02, "Hf": 0.01, "Ga": 0.02, "La": 0.0}, "lowest_empty_state_shares": {"O": 0.4, "Si": 0.0, "Hf": 0.59, "Ga": 0.0, "La": 0.0}, "threshold_shift_V": 1.66, "largest_force_left_eV_per_angstrom": 0.1, "dopants": {"Ga": {"effective_coordination_number": 3.99, "oxygen_bond_angstrom": 1.852, "share_of_its_oxygens_on_Si": 0.33, "share_of_its_oxygens_on_Hf": 0.71}, "La": {"effective_coordination_number": 5.58, "oxygen_bond_angstrom": 2.454, "share_of_its_oxygens_on_Si": 0.42, "share_of_its_oxygens_on_Hf": 0.67}}, "Si_O_Si_bridges": 42, "oxygens_on_one_Si": 12, "O_O_bonds": 0}, "structure_from_the_learned_potentials": {"cell_angstrom": [10.5, 10.5, 29.0], "elements": "O Si O O Si O O O Si O O O Si Si O O Si O O Si Si Si O O O O O O O Si Si O O Si O Si Si O Si O O O O O O O Si O O Si O Si O Si O Si O O O Si O O O Si O O Si Si O O O O O O Hf O O Hf O Hf O Hf O O Hf O O O O O O Hf O O Hf Hf O O Hf O Hf O O O O O O Hf Hf Hf O Hf O Hf Hf O Hf O O O O Hf O O O Hf Hf O O Hf O O O Hf O O Hf O O O Hf O O O O Ga Ga O La O O O O O Ga O O Ga La Ga O Ga O O", "tags": "11101001111001111000000001101101110011010000100011111010011010010000101122212222121121212211212111112211211111222112112211221221122212111222122111111111111111111111", "positions_angstrom": [[3.306, 8.754, 13.047], [2.073, 9.757, 13.183], [5.889, 6.035, 9.307], [5.727, 4.44, 7.468], [6.152, 7.985, 11.257], [9.86, 3.636, 6.069], [4.069, 10.345, 7.807], [7.454, 7.636, 10.351], [1.462, 9.141, 16.247], [6.866, 3.715, 9.745], [9.962, 0.694, 15.996], [3.89, 1.062, 5.465], [5.192, 7.603, 6.253], [7.027, 0.383, 12.41], [1.058, 5.116, 10.514], [3.136, 5.984, 9.354], [1.552, 6.278, 9.499], [2.062, 2.992, 5.817], [9.553, 6.292, 6.227], [6.739, 4.906, 8.626], [4.602, 10.347, 6.262], [10.162, 10.208, 6.695], [0.714, 2.523, 8.005], [4.682, 3.587, 5.381], [3.867, 2.398, 7.723], [8.334, 0.251, 13.434], [2.267, 0.687, 12.453], [0.279, 1.008, 5.897], [8.748, 2.037, 9.179], [8.432, 8.579, 9.506], [3.622, 2.554, 6.104], [1.222, 7.723, 10.203], [6.542, 9.469, 11.775], [6.331, 6.749, 14.161], [6.201, 0.14, 6.43], [4.479, 6.776, 9.096], [0.084, 8.246, 11.238], [0.682, 1.479, 10.402], [4.22, 1.172, 8.749], [3.275, 1.123, 10.039], [7.399, 4.626, 5.493], [4.439, 8.884, 5.555], [8.222, 4.952, 7.94], [5.248, 6.187, 5.458], [5.829, 1.397, 9.162], [1.017, 6.368, 7.934], [5.783, 4.693, 5.876], [9.318, 7.638, 8.562], [9.821, 7.11, 12.071], [1.849, 4.633, 11.901], [6.102, 6.965, 12.551], [2.157, 1.627, 11.116], [10.015, 5.777, 15.545], [8.778, 4.847, 6.393], [1.553, 9.844, 14.773], [7.301, 9.563, 6.932], [8.658, 9.953, 6.154], [0.85, 4.483, 13.167], [4.792, 7.888, 10.33], [10.303, 7.266, 7.318], [9.506, 9.253, 10.527], [10.142, 0.188, 8.249], [4.367, 7.405, 7.623], [7.196, 2.119, 9.791], [7.586, 9.566, 8.535], [0.325, 8.695, 6.664], [10.347, 1.604, 9.016], [0.586, 2.57, 6.389], [7.384, 1.464, 11.258], [6.732, 8.081, 6.53], [0.731, 9.12, 12.479], [8.979, 3.043, 15.477], [8.62, 9.468, 21.605], [5.121, 6.745, 21.804], [1.622, 8.22, 23.19], [8.116, 10.429, 18.33], [3.363, 1.824, 23.614], [10.368, 0.383, 22.084], [5.114, 4.216, 21.607], [10.368, 5.632, 22.091], [8.825, 2.611, 18.238], [5.123, 8.219, 23.194], [3.618, 5.814, 20.04], [2.887, 8.422, 16.598], [6.869, 0.381, 22.091], [3.445, 8.545, 19.231], [6.867, 1.821, 23.619], [3.678, 4.759, 17.864], [10.371, 9.515, 23.557], [1.619, 6.745, 21.802], [8.58, 5.124, 17.563], [8.413, 4.232, 19.393], [1.618, 1.496, 21.798], [8.49, 7.766, 17.877], [8.615, 2.968, 23.195], [1.908, 4.769, 19.288], [1.502, 10.063, 17.639], [5.447, 3.015, 17.576], [3.466, 6.452, 16.535], [7.012, 1.019, 16.002], [1.615, 2.967, 23.191], [6.874, 9.515, 23.567], [5.141, 7.144, 17.669], [7.355, 7.9, 14.739], [3.37, 7.075, 23.614], [4.32, 2.31, 14.952], [5.793, 0.909, 13.248], [5.098, 4.063, 19.357], [6.909, 1.593, 18.065], [5.094, 7.486, 19.648], [10.367, 1.82, 23.615], [3.369, 5.632, 22.089], [8.62, 6.746, 21.803], [3.791, 10.127, 17.727], [1.465, 9.256, 19.57], [8.618, 1.498, 21.802], [10.385, 2.35, 16.909], [10.297, 5.234, 19.718], [3.373, 9.518, 23.565], [10.372, 7.073, 23.618], [2.951, 0.333, 19.889], [10.094, 6.612, 17.629], [5.126, 9.466, 21.609], [5.119, 1.494, 21.805], [6.663, 5.474, 19.868], [8.622, 8.219, 23.192], [6.868, 5.631, 22.092], [6.803, 2.873, 19.716], [3.239, 4.871, 15.324], [3.368, 0.382, 22.088], [6.858, 4.264, 23.568], [1.625, 9.466, 21.604], [1.032, 2.97, 18.676], [5.115, 2.969, 23.193], [10.385, 10.449, 20.006], [3.074, 1.514, 17.479], [3.552, 3.191, 16.4], [8.609, 4.218, 21.61], [6.873, 7.071, 23.619], [1.615, 4.216, 21.608], [8.746, 9.02, 19.49], [10.361, 4.263, 23.565], [3.364, 4.266, 23.566], [0.153, 8.218, 16.38], [7.03, 5.351, 14.652], [5.37, 0.892, 14.953], [3.279, 6.976, 13.501], [0.06, 7.891, 19.299], [6.788, 8.89, 16.813], [1.597, 6.075, 17.739], [2.443, 3.152, 11.527], [3.361, 3.227, 19.908], [3.032, 5.698, 12.246], [5.539, 0.182, 18.472], [2.394, 1.873, 19.199], [4.775, 10.002, 15.988], [1.89, 6.815, 14.771], [8.554, 1.242, 14.943], [9.746, 7.834, 14.136], [1.294, 4.957, 14.855], [4.792, 6.904, 14.774], [8.423, 4.782, 15.657], [6.8, 8.414, 19.754], [1.333, 3.395, 16.004]]}, "structure_after_r2SCAN": {"cell_angstrom": [10.5, 10.5, 29.0], "elements": "O Si O O Si O O O Si O O O Si Si O O Si O O Si Si Si O O O O O O O Si Si O O Si O Si Si O Si O O O O O O O Si O O Si O Si O Si O Si O O O Si O O O Si O O Si Si O O O O O O Hf O O Hf O Hf O Hf O O Hf O O O O O O Hf O O Hf Hf O O Hf O Hf O O O O O O Hf Hf Hf O Hf O Hf Hf O Hf O O O O Hf O O O Hf Hf O O Hf O O O Hf O O Hf O O O Hf O O O O Ga Ga O La O O O O O Ga O O Ga La Ga O Ga O O", "tags": "11101001111001111000000001101101110011010000100011111010011010010000101122212222121121212211212111112211211111222112112211221221122212111222122111111111111111111111", "positions_angstrom": [[3.066, 8.979, 13.048], [1.862, 10.017, 13.116], [5.899, 6.05, 9.321], [5.727, 4.44, 7.468], [6.017, 8.082, 11.192], [9.86, 3.636, 6.069], [4.069, 10.345, 7.807], [7.397, 7.716, 10.413], [0.934, 9.494, 16.054], [6.854, 3.718, 9.738], [9.496, 1.01, 15.909], [3.89, 1.062, 5.465], [5.192, 7.603, 6.253], [6.775, 0.496, 12.346], [0.914, 5.193, 10.417], [3.133, 5.988, 9.378], [1.552, 6.329, 9.476], [2.062, 2.992, 5.817], [9.553, 6.292, 6.227], [6.739, 4.906, 8.626], [4.602, 10.347, 6.262], [10.162, 10.208, 6.695], [0.714, 2.523, 8.005], [4.682, 3.587, 5.381], [3.867, 2.398, 7.723], [7.98, 0.289, 13.487], [2.218, 0.939, 12.464], [0.279, 1.008, 5.897], [8.742, 2.035, 9.164], [8.401, 8.566, 9.49], [3.622, 2.554, 6.104], [1.245, 7.798, 10.161], [6.338, 9.564, 11.75], [5.894, 6.921, 14.078], [6.201, 0.14, 6.43], [4.479, 6.776, 9.096], [0.097, 8.34, 11.162], [0.665, 1.532, 10.403], [4.22, 1.172, 8.749], [3.267, 1.199, 10.041], [7.399, 4.626, 5.493], [4.439, 8.884, 5.555], [8.222, 4.952, 7.94], [5.248, 6.187, 5.458], [5.83, 1.387, 9.151], [1.017, 6.368, 7.934], [5.783, 4.693, 5.876], [9.318, 7.638, 8.562], [9.876, 7.239, 12.08], [1.661, 4.741, 11.824], [5.819, 7.08, 12.462], [2.142, 1.781, 11.073], [9.498, 6.127, 15.273], [8.778, 4.847, 6.393], [1.137, 10.205, 14.608], [7.301, 9.563, 6.932], [8.658, 9.953, 6.154], [0.604, 4.537, 13.02], [4.718, 7.979, 10.221], [10.303, 7.266, 7.318], [9.453, 9.286, 10.479], [10.142, 0.188, 8.249], [4.367, 7.405, 7.623], [7.193, 2.13, 9.757], [7.586, 9.566, 8.535], [0.325, 8.695, 6.664], [10.347, 1.604, 9.016], [0.586, 2.57, 6.389], [7.36, 1.503, 11.241], [6.732, 8.081, 6.53], [0.601, 9.403, 12.297], [8.518, 3.334, 15.254], [7.98, 9.874, 21.356], [4.481, 7.151, 21.556], [0.982, 8.625, 22.942], [7.487, 10.794, 18.095], [2.723, 2.229, 23.365], [9.727, 0.789, 21.835], [4.474, 4.622, 21.359], [9.728, 6.038, 21.842], [8.24, 2.99, 18.015], [4.483, 8.624, 22.946], [2.984, 6.213, 19.803], [2.341, 8.766, 16.435], [6.229, 0.787, 21.843], [2.849, 8.946, 19.031], [6.226, 2.227, 23.37], [3.063, 5.095, 17.647], [9.731, 9.92, 23.309], [0.979, 7.15, 21.554], [8.037, 5.484, 17.308], [7.81, 4.616, 19.138], [0.977, 1.901, 21.55], [7.915, 8.152, 17.632], [7.975, 3.374, 22.946], [1.294, 5.147, 19.059], [0.947, 10.428, 17.429], [4.856, 3.386, 17.323], [2.894, 6.792, 16.359], [6.468, 1.399, 15.794], [0.975, 3.373, 22.943], [6.234, 9.92, 23.319], [4.556, 7.527, 17.482], [6.943, 8.045, 14.66], [2.73, 7.481, 23.365], [3.756, 2.621, 14.648], [5.517, 1.145, 13.056], [4.487, 4.443, 19.114], [6.32, 1.969, 17.841], [4.49, 7.886, 19.438], [9.727, 2.226, 23.366], [2.728, 6.038, 21.84], [7.98, 7.151, 21.555], [3.214, 10.535, 17.511], [0.868, 9.633, 19.333], [7.978, 1.904, 21.553], [9.871, 2.714, 16.737], [9.673, 5.621, 19.5], [2.733, 9.923, 23.317], [9.732, 7.478, 23.37], [2.339, 0.733, 19.675], [9.51, 6.999, 17.355], [4.486, 9.871, 21.36], [4.479, 1.9, 21.556], [6.026, 5.866, 19.623], [7.982, 8.624, 22.943], [6.228, 6.036, 21.844], [6.192, 3.257, 19.478], [2.77, 5.223, 15.106], [2.728, 0.787, 21.84], [6.218, 4.669, 23.32], [0.985, 9.872, 21.356], [0.409, 3.341, 18.519], [4.475, 3.375, 22.945], [9.764, 10.827, 19.762], [2.469, 1.91, 17.255], [3.032, 3.539, 16.117], [7.969, 4.623, 21.362], [6.232, 7.477, 23.371], [0.975, 4.622, 21.36], [8.149, 9.403, 19.24], [9.72, 4.669, 23.316], [2.724, 4.672, 23.317], [-0.39, 8.588, 16.118], [6.455, 5.477, 14.545], [4.862, 1.256, 14.69], [2.887, 7.197, 13.4], [-0.525, 8.272, 19.045], [6.169, 9.197, 16.571], [0.999, 6.449, 17.522], [2.382, 3.325, 11.425], [2.763, 3.613, 19.709], [2.755, 5.892, 12.184], [4.928, 0.599, 18.285], [1.81, 2.271, 18.971], [4.195, 10.422, 15.771], [1.422, 7.141, 14.605], [8.082, 1.509, 14.854], [9.258, 8.363, 13.862], [0.764, 5.312, 14.638], [4.381, 7.194, 14.68], [7.958, 5.072, 15.416], [6.207, 8.792, 19.527], [0.806, 3.794, 15.854]]}, "run_times": ["melt and quench of 2 cells with the learned potential PET-MAD, 64 runs (164 atoms): 2,254 to 5,695 s each on 4 vCPUs (AMD EPYC, Intel Xeon).", "r²SCAN relaxation, 128 runs (164 atoms): 129 to 1,368 s each on 16 vCPUs (AMD EPYC, Intel Xeon).", "HSE06 single point, 4 runs (164 atoms): 398 to 776 s each on 16 vCPUs (AMD EPYC)."]}